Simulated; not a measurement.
{"material": "amorphous SiO₂/largely crystalline HfO₂ with an oxide layer of 50% Al and 50% Sc", "family": "dipole layers between amorphous silica and largely crystalline hafnia", "design": {"dopant": "Sc", "codopant": "Al", "share": 50}, "added_cations_1e14_per_cm2": {"Al": 3.63, "Sc": 3.63}, "method": "Learned potentials made this structure. NEP89 quenched the two films, and PET-MAD relaxed them, and then, with every mass set to 25 u, melted the middle of the stack at 5000 K, held it at 3200 K for 4.5 ps, cooled it to 1400 K in 9 ps and then to 100 K, and relaxed it. r²SCAN at 500 eV (PAW, Γ point, dipole correction) then relaxed it for up to 12 steps, towards 0.12 eV/Å. Atoms tagged 0 stayed where the potentials put them, and those tagged 2 moved as one body. The undoped stacks' and crystalline oxides' values were calculated beforehand in the DFT code, with the same PAW files. A threshold shift is the vacuum step of a blank, which is the same stack with a layer of HfO₂, less this stack's.", "check_against_measurements": "This method missed its check: for six elements, differences between mean shifts were 0.32 V off, where 0.25 was allowed and predicting no change gives 0.44. That supports a large change's direction, and not its size. The other quantities are unchecked. Measured with Al alone, in other stacks: +40 mV for each 10¹⁴/cm² (Suarez-Segovia et al., IEEE Electron Device Letters), and +0.12 V for 0.56 nm of its oxide (Zheng et al., IEEE Transactions on Electron Devices, 2022). Measured with Sc alone, in other stacks: −0.05 V for a whole film of its oxide, with fixed charge taken out (Adachi et al., ECS Transactions 11(4), 157, 2007).", "limits": "There is no silicon channel, gate metal or fixed charge, and the layer was put at the interface by hand. The potentials have no explicit long-range electrostatics. PET-MAD's energies favour large dipoles more than r²SCAN's do, so it probably exaggerates differences between layers. The slab's free faces can set its gap. The melt's height is fixed by an assumed volume for each oxide, which the added thickness mostly repeats.", "note": "This is one small glass. Its step scatters from glass to glass by 0.6 to 1.2 V, depending on the layer, so only the mean of many is a prediction. A state's shares are as the DFT code divides it among the atoms, and another division would give other shares.", "zero_of_the_shifts": "The blank only adds HfO₂ to HfO₂, which should shift nothing, yet its vacuum step lies 0.26 ± 0.05 V from that of the stack with no layer, for an unknown cause. So the zero of these shifts is unsure by about that much, and those from the blank were mostly more negative than the measured ones. This layer's mean shift is negative from the blank and positive from the stack with no layer, so the calculation doesn't show which way it moves a threshold.", "threshold_shift_of_all_cells_V": {"mean": -0.108, "standard_error": 0.071, "cells": 127, "mean_from_the_stack_with_no_layer": 0.156}, "r2SCAN": {"vacuum_step_hafnia_less_silica_eV": 0.618, "slab_gap_eV": 3.321, "highest_filled_state_shares": {"O": 0.96, "Si": 0.0, "Hf": 0.04, "Al": 0.0, "Sc": 0.0}, "lowest_empty_state_shares": {"O": 0.49, "Si": 0.1, "Hf": 0.06, "Al": 0.02, "Sc": 0.32}, "threshold_shift_V": -1.502, "largest_force_left_eV_per_angstrom": 0.068, "dopants": {"Al": {"effective_coordination_number": 3.97, "oxygen_bond_angstrom": 1.788, "share_of_its_oxygens_on_Si": 0.21, "share_of_its_oxygens_on_Hf": 0.71}, "Sc": {"effective_coordination_number": 4.32, "oxygen_bond_angstrom": 2.019, "share_of_its_oxygens_on_Si": 0.28, "share_of_its_oxygens_on_Hf": 0.67}}, "Si_O_Si_bridges": 44, "oxygens_on_one_Si": 8, "O_O_bonds": 0}, "structure_from_the_learned_potentials": {"cell_angstrom": [10.5, 10.5, 29.0], "elements": "O Si O O O O Si O O O Si O O Si O O Si Si Si O O Si O O O Si Si O Si O O O Si O O Si Si O O Si O Si O Si O O O O Si Si O O Si O O Si O O Si O O O O O O O Si O O O Si O O O Hf O O O O O Hf O O Hf O O Hf O O O Hf O O O Hf O O O Hf O Hf O O O O O O O O O O O Hf O O Hf Hf Hf O O Hf O O Hf Hf Hf Hf Hf Hf Hf O O O Hf Hf Hf O O O O O O Hf O Al O O Al Al Sc Sc O Sc O O O Sc O O O O Al O O", "tags": "01001000101100110111010010110011010010011000100000010010000101110110111111221222111211221221211221211122211212222211212222212122211111112111121211111111111111111111", "positions_angstrom": [[7.891, 5.193, 6.542], [9.382, 1.824, 10.544], [6.822, 0.282, 8.272], [1.609, 0.13, 8.223], [1.688, 2.112, 10.453], [0.536, 1.276, 6.101], [8.693, 3.921, 7.206], [8.406, 7.182, 8.244], [3.837, 8.91, 12.124], [0.491, 7.145, 8.136], [8.887, 4.626, 10.303], [7.844, 1.786, 10.084], [2.058, 3.404, 5.592], [9.74, 7.282, 9.182], [9.801, 6.037, 10.328], [7.113, 8.793, 10.072], [4.563, 2.6, 8.481], [2.665, 8.265, 11.262], [2.76, 3.357, 10.716], [7.456, 5.029, 10.823], [5.439, 8.671, 7.975], [0.116, 9.658, 11.256], [3.94, 5.146, 5.454], [1.858, 6.798, 5.863], [2.537, 4.828, 9.973], [4.308, 0.776, 6.152], [5.93, 5.499, 11.148], [1.672, 9.554, 10.827], [6.03, 9.64, 9.126], [7.02, 7.79, 6.069], [4.487, 0.837, 12.712], [5.668, 1.776, 15.066], [7.302, 1.797, 8.538], [9.907, 8.555, 10.202], [4.41, 7.724, 5.708], [0.564, 7.515, 6.54], [6.981, 8.268, 11.628], [9.622, 7.086, 5.912], [4.414, 2.258, 5.404], [2.752, 3.456, 13.943], [8.259, 7.685, 12.468], [1.221, 1.483, 9.025], [6.127, 2.892, 8.579], [3.434, 6.524, 6.19], [1.874, 7.136, 12.068], [3.928, 3.719, 7.526], [5.436, 10.142, 5.795], [4.317, 1.161, 7.744], [8.194, 6.815, 6.663], [3.628, 3.622, 5.937], [8.135, 2.38, 7.254], [0.712, 0.487, 15.118], [0.884, 2.815, 6.522], [3.536, 6.479, 7.799], [10.463, 9.006, 12.713], [1.424, 10.497, 6.601], [8.848, 4.271, 8.767], [2.868, 0.084, 5.864], [5.616, 8.594, 6.359], [10.114, 1.399, 9.168], [0.703, 9.109, 6.282], [6.352, 9.535, 12.406], [2.807, 3.525, 12.321], [5.008, 10.284, 10.213], [10.112, 3.799, 6.433], [4.053, 2.696, 10.0], [3.544, 6.02, 9.363], [1.507, 2.741, 8.038], [5.017, 5.462, 9.807], [0.912, 0.983, 17.774], [4.907, 10.09, 11.85], [3.247, 7.487, 9.979], [4.843, 4.148, 18.214], [3.086, 6.047, 19.929], [10.016, 0.678, 22.067], [8.268, 10.061, 21.78], [9.954, 0.644, 19.914], [6.516, 9.739, 23.592], [8.267, 7.338, 21.588], [8.264, 2.088, 21.581], [1.227, 2.108, 16.082], [1.385, 6.261, 17.845], [5.938, 7.05, 11.603], [4.765, 8.592, 23.169], [10.274, 3.411, 16.659], [4.345, 9.785, 15.439], [1.265, 8.594, 23.173], [1.264, 4.815, 21.783], [3.042, 1.963, 14.691], [4.765, 10.062, 21.778], [8.265, 3.339, 23.167], [7.202, 7.176, 17.298], [8.266, 4.813, 21.78], [3.06, 0.993, 19.868], [10.221, 4.692, 18.44], [3.016, 2.047, 23.536], [3.02, 7.298, 23.545], [8.473, 0.97, 14.684], [6.515, 5.927, 22.071], [2.79, 3.264, 16.918], [5.408, 8.392, 16.382], [9.971, 3.146, 19.71], [4.763, 4.814, 21.781], [6.512, 7.299, 23.54], [6.514, 2.047, 23.534], [2.706, 8.558, 19.421], [5.474, 1.557, 17.566], [4.762, 7.339, 21.585], [6.182, 4.412, 16.11], [4.763, 2.088, 21.58], [10.012, 2.046, 23.539], [1.265, 10.063, 21.78], [3.015, 0.678, 22.065], [1.262, 7.341, 21.59], [8.557, 0.989, 17.761], [7.225, 0.942, 16.14], [8.267, 8.591, 23.171], [6.513, 5.393, 18.073], [3.014, 9.74, 23.593], [1.262, 2.09, 21.583], [4.764, 3.339, 23.166], [10.017, 9.738, 23.596], [10.013, 7.296, 23.549], [1.051, 7.539, 19.336], [10.015, 5.929, 22.074], [8.291, 2.176, 19.463], [1.264, 3.341, 23.169], [6.517, 0.676, 22.065], [3.014, 5.929, 22.073], [4.495, 7.586, 19.513], [10.137, 6.105, 19.87], [1.591, 3.92, 18.996], [6.154, 6.221, 19.827], [5.837, 5.32, 14.329], [4.875, 0.593, 19.167], [4.707, 3.062, 16.391], [6.514, 4.487, 23.594], [9.488, 5.921, 16.818], [7.921, 4.003, 18.54], [7.88, 5.438, 14.376], [6.638, 0.947, 19.972], [10.014, 4.486, 23.596], [3.001, 5.025, 18.196], [3.013, 4.487, 23.596], [10.006, 0.0, 18.267], [5.489, 4.692, 12.442], [9.033, 8.262, 15.292], [8.561, 7.034, 14.112], [4.354, 0.722, 14.438], [0.006, 7.007, 12.171], [9.758, 10.058, 14.38], [4.503, 6.74, 17.624], [1.262, 2.012, 19.56], [10.015, 8.686, 18.099], [3.96, 4.32, 14.657], [1.241, 3.721, 14.51], [9.833, 4.748, 15.2], [6.971, 9.589, 16.287], [9.599, 3.373, 11.088], [5.621, 7.171, 14.805], [5.173, 9.243, 18.503], [8.897, 7.625, 16.974], [10.179, 6.241, 13.868], [9.863, 0.598, 11.514]]}, "structure_after_r2SCAN": {"cell_angstrom": [10.5, 10.5, 29.0], "elements": "O Si O O O O Si O O O Si O O Si O O Si Si Si O O Si O O O Si Si O Si O O O Si O O Si Si O O Si O Si O Si O O O O Si Si O O Si O O Si O O Si O O O O O O O Si O O O Si O O O Hf O O O O O Hf O O Hf O O Hf O O O Hf O O O Hf O O O Hf O Hf O O O O O O O O O O O Hf O O Hf Hf Hf O O Hf O O Hf Hf Hf Hf Hf Hf Hf O O O Hf Hf Hf O O O O O O Hf O Al O O Al Al Sc Sc O Sc O O O Sc O O O O Al O O", "tags": "01001000101100110111010010110011010010011000100000010010000101110110111111221222111211221221211221211122211212222211212222212122211111112111121211111111111111111111", "positions_angstrom": [[7.891, 5.193, 6.542], [9.372, 1.839, 10.538], [6.822, 0.282, 8.272], [1.609, 0.13, 8.223], [1.697, 2.063, 10.444], [0.536, 1.276, 6.101], [8.693, 3.921, 7.206], [8.406, 7.182, 8.244], [3.778, 8.822, 12.094], [0.491, 7.145, 8.136], [8.829, 4.631, 10.307], [7.836, 1.793, 10.075], [2.058, 3.404, 5.592], [9.74, 7.282, 9.182], [9.726, 6.05, 10.342], [7.106, 8.817, 10.058], [4.563, 2.6, 8.481], [2.556, 8.208, 11.286], [2.705, 3.358, 10.698], [7.38, 4.973, 10.847], [5.439, 8.671, 7.975], [0.056, 9.648, 11.297], [3.94, 5.146, 5.454], [1.858, 6.798, 5.863], [2.491, 4.803, 9.909], [4.308, 0.776, 6.152], [5.847, 5.485, 11.13], [1.613, 9.543, 10.884], [6.03, 9.64, 9.126], [7.02, 7.79, 6.069], [4.204, 0.812, 12.622], [5.135, 1.904, 14.988], [7.302, 1.797, 8.538], [9.878, 8.56, 10.192], [4.41, 7.724, 5.708], [0.564, 7.515, 6.54], [6.868, 8.302, 11.59], [9.622, 7.086, 5.912], [4.414, 2.258, 5.404], [2.252, 3.522, 13.88], [8.144, 7.757, 12.418], [1.221, 1.483, 9.025], [6.127, 2.892, 8.579], [3.434, 6.524, 6.19], [1.717, 7.117, 12.088], [3.928, 3.719, 7.526], [5.436, 10.142, 5.795], [4.317, 1.161, 7.744], [8.194, 6.815, 6.663], [3.628, 3.622, 5.937], [8.135, 2.38, 7.254], [0.19, 0.625, 14.932], [0.884, 2.815, 6.522], [3.536, 6.479, 7.799], [10.325, 9.023, 12.749], [1.424, 10.497, 6.601], [8.848, 4.271, 8.767], [2.868, 0.084, 5.864], [5.616, 8.594, 6.359], [10.11, 1.423, 9.16], [0.703, 9.109, 6.282], [6.223, 9.559, 12.377], [2.504, 3.587, 12.272], [4.954, 10.254, 10.184], [10.112, 3.799, 6.433], [4.031, 2.72, 9.998], [3.498, 6.004, 9.352], [1.507, 2.741, 8.038], [4.988, 5.472, 9.752], [0.187, 1.075, 17.661], [4.761, 10.076, 11.825], [3.12, 7.438, 9.987], [4.163, 4.263, 18.12], [2.296, 6.198, 19.822], [9.241, 0.82, 21.982], [7.494, 10.203, 21.696], [9.208, 0.763, 19.829], [5.742, 9.881, 23.507], [7.492, 7.48, 21.504], [7.489, 2.23, 21.496], [0.627, 2.192, 16.009], [0.696, 6.349, 17.731], [5.872, 7.05, 11.544], [3.99, 8.734, 23.085], [9.663, 3.484, 16.554], [3.798, 9.892, 15.337], [0.49, 8.736, 23.088], [0.49, 4.957, 21.698], [2.548, 2.028, 14.581], [3.99, 10.204, 21.693], [7.49, 3.481, 23.082], [6.543, 7.268, 17.241], [7.491, 4.955, 21.696], [2.307, 1.117, 19.775], [9.521, 4.8, 18.378], [2.242, 2.189, 23.452], [2.245, 7.44, 23.46], [7.908, 0.937, 14.645], [5.741, 6.069, 21.987], [2.162, 3.364, 16.792], [4.774, 8.467, 16.334], [9.25, 3.248, 19.605], [3.988, 4.956, 21.697], [5.737, 7.441, 23.455], [5.74, 2.189, 23.45], [1.994, 8.711, 19.332], [4.745, 1.603, 17.471], [3.987, 7.481, 21.5], [5.616, 4.515, 16.06], [3.988, 2.23, 21.496], [9.237, 2.188, 23.455], [0.49, 10.205, 21.695], [2.24, 0.82, 21.981], [0.487, 7.483, 21.506], [7.854, 1.107, 17.687], [6.607, 0.959, 16.058], [7.492, 8.733, 23.086], [5.82, 5.518, 18.029], [2.239, 9.882, 23.508], [0.487, 2.232, 21.498], [3.989, 3.481, 23.082], [9.242, 9.88, 23.511], [9.238, 7.438, 23.464], [0.397, 7.613, 19.268], [9.24, 6.071, 21.99], [7.55, 2.288, 19.398], [0.489, 3.483, 23.084], [5.742, 0.818, 21.98], [2.239, 6.071, 21.989], [3.763, 7.707, 19.436], [9.413, 6.217, 19.763], [0.9, 3.998, 18.888], [5.412, 6.344, 19.763], [5.326, 5.41, 14.295], [4.126, 0.684, 19.096], [4.114, 3.163, 16.331], [5.74, 4.629, 23.51], [8.807, 6.01, 16.733], [7.2, 4.117, 18.487], [7.383, 5.577, 14.277], [5.876, 1.087, 19.881], [9.24, 4.628, 23.512], [2.294, 5.121, 18.099], [2.238, 4.629, 23.512], [9.285, 0.102, 18.197], [5.231, 4.715, 12.369], [8.512, 8.357, 15.237], [8.205, 7.101, 14.072], [3.864, 0.816, 14.336], [-0.168, 7.03, 12.26], [9.266, 10.113, 14.284], [3.817, 6.842, 17.549], [0.517, 2.109, 19.486], [9.316, 8.794, 18.027], [3.43, 4.426, 14.582], [0.714, 3.762, 14.363], [9.249, 4.813, 15.163], [6.386, 9.604, 16.235], [9.571, 3.386, 11.081], [4.98, 7.224, 14.762], [4.476, 9.336, 18.427], [8.234, 7.736, 16.916], [9.811, 6.301, 13.924], [9.812, 0.603, 11.502]]}, "run_times": ["melt and quench of 2 cells with the learned potential PET-MAD, 64 runs (164 atoms): 2,060 to 5,225 s each on 4 vCPUs (AMD EPYC, Intel Xeon).", "r²SCAN relaxation, 128 runs (164 atoms): 98 to 963 s each on 16 vCPUs (AMD EPYC, Intel Xeon).", "HSE06 single point, 4 runs (164 atoms): 377 to 1,376 s each on 16 vCPUs (AMD EPYC, Intel Xeon)."]}